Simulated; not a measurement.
{"formula": "Ti5Si2As", "space_group": "I4/mcm", "property": "optical response and colour of a metal", "method": {"name": "r²SCAN", "program": "dft", "known_error": "In our tests on 21 metals, its reflectance near 633 nm missed the measured one by 4 percentage points in the median, but by 19 to 28 in copper, TiN and AuAl₂, and in an earlier test by 38 in VN."}, "notes": ["The spectrum is that of independent particles, without local fields or spin–orbit coupling. The free electrons' damping isn't calculated, but taken as 0.1 eV. The transitions between bands are smeared by 0.1 eV, and their lifetimes, which would smooth peaks and dips, are left out.", "A reflectance is a flat surface's at normal incidence, and the colour is that of its mirror reflection in daylight. They and ε are means over polarisations. The film is free-standing and has that mean ε, and the sunlight is AM1.5G. The sphere is far smaller than the wavelength, and a value for a range is a mean over photon energy.", "The lowest plasmon is taken as the first energy at which ε₁ rises through zero with an ε₂ under 2, or under 5 if that zero is sharp. The strongest peak of energy loss can lie far higher. Over 8 eV ε₁ often grazes zero, so the plasmon can be many eV wide, and another zero could have counted. Its energy hasn't been tested against measurement."], "values": {"unscreened_plasma_energy_of_free_electrons_eV": 2.61, "least_unscreened_plasma_energy_over_polarisations_eV": 2.55, "polarisation_of_plasmon_and_onset": "none, as they are those of the mean ε", "lowest_plasmon_eV": 18.87, "interband_onset_eV": null, "reflectance_percent": {"450 nm": 45, "550 nm": 50, "633 nm": 48, "650 nm": 48}, "permittivity_at_633_nm": {"ε1": 4.4, "ε2": 17}, "interband_ε2": {"0.5 eV": 71, "0.75 eV": 35, "1 eV": 29, "1.25 eV": 23, "1.5 eV": 21, "2 eV": 17, "3 eV": 13, "5 eV": 9.2}, "colour_CIELAB": {"L*": 75, "a*": -2, "b*": 4, "C*": 4}, "sunlight_absorbed_by_an_opaque_piece_percent": 47, "daylight_through_a_10_nm_film_percent": 26, "width_of_hyperbolic_range_eV": 0.0, "absorption_of_a_small_sphere_in_water_um2_per_um3": {"400 to 700 nm": 15, "700 to 1350 nm": 6.2}, "mean_interband_ε2_from_800_to_2500_nm": 31}, "structure": {"cell": {"a": 6.501, "c": 11.642}, "sites": [["Ti", "4c", 0, 0, 0], ["Ti", "16l", 0.164, 0.664, 0.1495], ["Si", "8h", 0.3683, 0.8683, 0], ["As", "4a", 0, 0, 0.25]], "relaxed_in": "r²SCAN", "starting_structure": "a calculated one from the Alexandria database"}, "ground_state": {"method": "r²SCAN", "program": "dft", "energy_above_hull_meV_per_atom": 15, "magnetic_order": "none"}, "notes_on_the_results": {"notes": ["The mean ε₁ first rises through zero at 1.25 eV, but with an ε₂ of 23 that is too damped to count as a plasmon. The lowest zero that is sharp, or has little loss, is the plasmon at 18.87 eV.", "The mean ε₂ of the transitions between bands is already over 1 at 0.3 eV, the lowest energy that is looked at, so no onset is given. A clear window, in which it stays under 1 just above the plasmon, is looked for only where the plasmon lies under 5 eV.", "The absorption of a small sphere of it in water has no strong, clear peak between 0.5 and 5 eV, but rises to 45 μm² per μm³ by 5 eV. The sphere's plasmon needs ε₁ near −3.5 and a small ε₂.", "From 5.62 eV to 6.11 eV, ε₁ is negative for one polarisation and positive for another, and that is the widest of several such stretches. But to count as hyperbolic it has to be larger in size than ε₂ in both, and no such range is 0.05 eV wide. Within that stretch it comes nearest at 5.84 eV, where ε is 1.3 + 9.6i across c and −0.81 + 9.6i along c."]}, "run_times": {"this_property": ["r²SCAN single point with independent-particle optics (16 atoms, 245 k-points, 210 bands, k·p interpolation between the k-points): 3.4 min on 4 vCPUs (Intel Xeon)."]}}